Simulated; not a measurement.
{"step": "Cu(P(CH3)3)(Cp)* → Cu(Cp)* + P(CH3)3*", "covered_by": "Al*, 29 in the cell, or 15.9 a nm²", "abbreviations": {"Cp": "cyclopentadienyl, C5H5"}, "face": "θ-CuAl₂(001)", "about": "Part of a network of reactions for the thermal atomic layer deposition of CuAl2 on itself. The slab was cut from the crystal at rev-vdW-DF2's lattice (a = 6.044, c = 4.870 Å), and is 7.1 Å thick, with its lowest 55% of atoms held and Al outermost. In rev-vdW-DF2 it had the lowest surface energy of 29 endings of 9 low-index faces that aren't polar, each in its smallest cell, at chemical potentials midway between those of the film's equilibria with its two neighbouring solids. In rev-vdW-DF2's tests of this slab with Cl, CO and an adatom, a finer k-mesh than the energies' moved an energy of adsorption by up to 0.07 eV (5.8%), a wider cell (where the site was the same) by 0.02 eV (1.8%), and more held layers by 0.10 eV (8.0%), where the percentages are of those energies' mean size. The film is taken to be this form of the crystal, though it may grow in another, or be amorphous.", "method": "Plane-wave PAW DFT in our DFT code. rev-vdW-DF2 made the structures and vibrations, from starts that learned potentials proposed, and r²SCAN+rVV10, optB88-vdW and RPBE are single points on those structures. optB88-vdW is close kin to rev-vdW-DF2, so their agreement shows little. RPBE has no dispersion, so it binds large fragments too weakly, to the slab and to each other. A star marks what is adsorbed. Energies are electronic, with no zero-point energy unless they say so. PET-MAD ran with D3 dispersion. The slab is Al80Cu30, with its lowest 60 atoms held, in a cell of 1.83 nm² by 30 Å, with a dipole correction. Its k-mesh is 2×2 shifted for structures and 3×3 for energies, which are extrapolated from a Gaussian smearing of 0.2 eV. Each energy had a search for lower electronic states. rev-vdW-DF2's also tested for a magnet, and the other methods have spin only where it found one. In a bond or a structure the slab's atoms are marked (s) and the layer's (l), and z is from the slab's highest atom under the layer alone. Atoms count as bonded within 1.22 times the sum of their covalent radii plus 0.1 Å, and hollows of different stacking aren't told apart. Wavenumbers are with the slab held still, so by the reduced mass the stretch of a bond to one of its atoms is too low, by up to about half where that atom is much the lighter. The layer is held still too, so the stretch of a heavy atom's bond to one of its light atoms can be several times too low. The layer serves as the surface. Its atoms stay near their places in the lowest arrangement found in which all touch the slab, and none of the slab's moves by over about 1.8 Å. Each energy is taken against that layer alone. Whatever the equation names is added to the whole layer. Whether such a layer would form, or last at a process's temperature, isn't tested here. Each reactant and product is at its lowest found, in a cell of its own with the whole layer. But Cu(P(CH3)3)(Cp)* was sought by landing the free molecule, so a lower form may lie behind a barrier. A path may pass through such a form, and the values still count from the given one.", "the_layer_alone_in_rev-vdW-DF2": {"copies_by_their_bonds": {"Al to 4 Al and 1 Cu": 9, "Al to 2 Al": 7, "Al to 1 Al": 7, "no bond to the slab": 3, "Al to 3 Al": 2, "Al to 3 Al and 1 Cu": 1}, "contacts_of_bonding_length_between_copies": {"Al–Al": 73}}, "search": "The learned potential PET-MAD began 18 scans and 40 guesses with the bonds half made, and refined the lowest. DFT tried 3 of its lowest paths, and a lower one may exist. Moves between sites are taken to be faster than the step.", "known_errors": ["Against 15 barriers of small molecules on Ru, Rh, Ir and NiAl, derived from measurements (three are those of functionals that match molecular beams, one of them RPBE), the mean absolute error was 0.41 eV (46% of the mean size) in rev-vdW-DF2, 0.50 (55%) in r²SCAN+rVV10, 0.35 (39%) in optB88-vdW and 0.16 (18%) in RPBE. On average rev-vdW-DF2 put the 7 from the gas 0.56 eV (77%) too low, the 5 splittings on the surface 0.29 eV (31%) too low and the 3 recombinations 0.28 eV (22%) too high. In rev-vdW-DF2, 29 differences between them of over 0.2 eV (0.87 on average) were 58% off, and 86% had the right sign. So rev-vdW-DF2 missed our pass mark (0.2 eV and 25%, with differences under 50% off and 85% right in sign). RPBE met it. Trends between faces are barely tested. No measured case had a halogen, a precursor or a large ligand, or was on Mo or a silicide.", "In all 26 whole reactions that were checked against tabulated enthalpies (of metal halides, carbonyls and RuO₄), all four methods put the way from the gaseous precursor to the film too far uphill, by a mean 1.6 to 1.9 eV a molecule (47% to 57% of the mean size). Their spread doesn't show this error, and how it's shared among the steps is unknown.", "That check is of clean faces. Among spectators only two values were checked, water's binding among O on Ru and CO's barrier to burning among O on Rh (with 0.44 of a layer, against the measured 0.5), and the mean absolute error was 0.18 eV (20% of the mean size) in rev-vdW-DF2, 0.33 (37%) in r²SCAN+rVV10, 0.18 (21%) in optB88-vdW and 0.27 (30%) in RPBE. These are too few for a pass.", "A lower arrangement may exist. A fragment that is no step's reactant has seldom had such a start.", "Of 161 random states and tops on covered faces, a search twice as long from another seed found one lower by over 0.1 eV for 29 (18%), by 1.12 eV at most, and only a higher one for 25. It found one for 1 of the 2 that had none.", "In 14 random cases with no spin in the narrower cells, VASP's r²SCAN+rVV10 gave the saddles' heights over their two ends within 0.008 eV of this program's on average (1.0% of their mean size), and 0.04 eV at worst."], "outcome": "The top is a saddle that was converged on DFT's forces, with a negative curvature along its mode. DFT relaxations from its two sides gave the structures before and after it. Those could stop at 0.05 eV/Å, so either may be a shelf and no true minimum.", "top_above_the_reactants_eV": {"covered": {"rev-vdW-DF2": 0.45, "r²SCAN+rVV10": 0.54, "optB88-vdW": 0.38, "RPBE": 0.47, "range": "0.16 eV, 35% of their mean size (0.16 eV without RPBE)"}, "clean": {"rev-vdW-DF2": 0.35, "r²SCAN+rVV10": 0.39, "optB88-vdW": 0.36, "RPBE": 0.41}}, "top_above_the_free_molecule_eV": {"covered": {"rev-vdW-DF2": -1.52, "r²SCAN+rVV10": -1.54, "optB88-vdW": -1.71, "RPBE": -0.08, "range": "1.63 eV, 134% of their mean size (0.19 eV without RPBE)", "signs": "agree"}, "clean": {"rev-vdW-DF2": -1.41, "r²SCAN+rVV10": -1.39, "optB88-vdW": -1.58, "RPBE": -0.05}}, "rise_of_the_top_from_the_clean_face_eV": {"rev-vdW-DF2": -0.1, "r²SCAN+rVV10": -0.15, "optB88-vdW": -0.13, "RPBE": -0.03, "range": "0.12 eV, 117% of their mean size (0.05 eV without RPBE)", "signs": "too near zero to tell"}, "rates": {"about": "By transition-state theory, at kT/h over the highest in free energy of the top and the two sides, with no tunnelling, diffusion or count of equivalent paths. Where two fragments meet, a constant is per site, and is to be multiplied by both coverages. The adsorbate's atoms vibrate harmonically on a rigid slab, with imaginary modes and those under 50 cm⁻¹ raised to that, which understates the entropy of what is loosely bound. They leave out the layer's own vibrations and the entropy of its arrangements. The products apart have no energy here, so no rise to them is counted.", "°C": [200, 300, 400], "forward": {"rev-vdW-DF2_zero_point_change_to_the_top_eV": -0.02, "rev-vdW-DF2_prefactor_over_the_top_at_300_°C_per_s": "5.4e+12", "log10_rate_constant_per_s": {"rev-vdW-DF2": [8.2, 9.0, 9.6], "r²SCAN+rVV10": [7.2, 8.2, 8.9], "optB88-vdW": [8.9, 9.6, 10.1], "RPBE": [7.9, 8.8, 9.4], "range": [1.7, 1.4, 1.2], "range_without_RPBE": [1.7, 1.4, 1.2]}}, "from_the_gas": {"about": "Of an ideal gas that is trapped at every collision, and then either leaves or takes this step, on 15 sites a nm².", "collisions_per_site_and_s_at_10_Pa": [5600.0, 5100.0, 4700.0], "log10_chance_per_collision": {"rev-vdW-DF2": [0.0, 0.0, 0.0], "r²SCAN+rVV10": [0.0, 0.0, 0.0], "optB88-vdW": [0.0, 0.0, 0.0], "RPBE": [-4.9, -4.9, -4.9], "range": [4.9, 4.9, 4.9], "range_without_RPBE": [0.0, 0.0, 0.0]}}}, "in_rev-vdW-DF2": {"apart": {"Cu(P(CH3)3)(Cp)*": "Cu to 4 Al; C to 1 Al"}, "along_the_path": {"before": {"eV_against_the_top_on_the_structures_mesh": -0.2, "parting_Cu1–P6_Å": 2.35, "bonded": "Cu to 4 Al; C to 1 Al"}, "top": {"eV_against_the_top_on_the_structures_mesh": 0.0, "parting_Cu1–P6_Å": 2.91, "bonded": "Cu to 4 Al; C to 1 Al"}, "after": {"eV_against_the_top_on_the_structures_mesh": -0.41, "parting_Cu1–P6_Å": 3.83, "bonded": "Cu to 4 Al; P to 1 Al; C to 1 Al"}}, "at_the_top": {"bonds_to_the_slab_Å": {"Cu1–Al(l)": [2.42, 2.44, 2.47, 2.73], "C21–Al(l)": [2.22]}, "own_bonds_Å": {"C2–P6": 1.84, "P6–C7": 1.84, "P6–C11": 1.84, "Cu1–C17": 2.35, "C15–C17": 1.42, "Cu1–C19": 2.16, "C17–C19": 1.42, "C19–C21": 1.46, "C15–C23": 1.39, "C21–C23": 1.44}, "bader_charge_e": "not given, as its basins were doubtful", "work_function_eV": {"the_layer_alone": 4.29, "with_it": 3.64}, "wavenumbers_cm-1": "57i 33 37 51 62 70 94 104 108 124 127 129 158 191 215 230 237 247 259 277 300 580 582 629 691 701 707 723 741 768 784 808 812 816 827 864 922 925 929 969 983 1047 1054 1092 1235 1259 1262 1283 1301 1347 1389 1391 1393 1398 1404 1417 1421 1445 2917 2923 2935 2995 3001 3016 3017 3023 3039 3068 3100 3104 3126 3142", "structure_Å": "Cu1 0.00 0.00 4.19; C2 1.23 1.77 7.39; H3 2.04 2.12 8.05; H4 0.37 2.45 7.51; H5 0.93 0.76 7.70; P6 1.79 1.79 5.63; C7 2.48 3.49 5.53; H8 3.04 3.61 4.59; H9 1.66 4.23 5.53; H10 3.15 3.69 6.38; C11 3.34 0.80 5.73; H12 3.11 -0.25 5.94; H13 4.00 1.20 6.51; H14 3.85 0.84 4.76; C15 -2.65 -0.69 5.91; H16 -3.56 -0.09 5.97; C17 -1.33 -0.20 6.11; H18 -1.09 0.79 6.48; C19 -0.42 -1.26 5.88; H20 0.62 -1.33 6.23; C21 -1.20 -2.43 5.48; H22 -0.84 -3.45 5.60; C23 -2.59 -2.04 5.59; H24 -3.44 -2.70 5.44; Al(l) -1.22 -2.26 3.27; Al(l) 1.76 -0.83 2.74; Al(l) -1.41 0.19 2.17; Al(l) 0.32 2.05 2.91"}}, "doubts": ["Some of these results are doubtful; see the notes after them."], "notes_on_the_results": {"doubts": ["In rev-vdW-DF2 3 of 4 starts of Cu(P(CH3)3)(Cp)* didn't stay as they were. The lowest of those became Cu(P(CH3)3)* + (Cp)*, 0.23 eV below the given state, which may be short-lived."]}, "run_times": ["a search for a fragment's layers with the learned potential PET-MAD (140 atoms): 4,751 s on 16 vCPUs (AMD EPYC).", "anneals by molecular dynamics, and relaxations with a learned potential, and not DFT (139 atoms): 157 s on one shared H100.", "relaxations with a learned potential, and not DFT (139 atoms): 3 s on one shared H100.", "rev-vdW-DF2 relaxation of a slab in our DFT code, 5 runs (139 atoms): 76 to 296 s each on 16 vCPUs (AMD EPYC, Intel Xeon).", "rev-vdW-DF2 single point on a slab in our DFT code, with a search for lower electronic states, 3 runs (139 to 163 atoms): 48 to 695 s each on 16 vCPUs (AMD EPYC, Intel Xeon).", "a search for a fragment's poses with the learned potential PET-MAD (163 atoms): 3,110 s on 16 vCPUs (Intel Xeon).", "a search for a step's saddles with the learned potential PET-MAD (163 atoms): 2,975 s on 16 vCPUs (Intel Xeon).", "rev-vdW-DF2 search for a saddle and its ends in our DFT code, with the learned potential PET-MAD choosing the steps (163 atoms): 6,067 s on 16 vCPUs (Intel Xeon).", "a run of our DFT code that needed more memory (139 atoms): 433 s on 16 vCPUs (Intel Xeon).", "rev-vdW-DF2 single point on a slab in our DFT code, with a search for lower electronic states (139 atoms): 211 s on 32 vCPUs (Intel Xeon).", "r²SCAN+rVV10 single point on a slab in our DFT code, with a search for lower electronic states, 2 runs (139 to 163 atoms): 388 to 415 s each on 16 vCPUs (Intel Xeon).", "optB88-vdW single point on a slab in our DFT code, with a search for lower electronic states, 2 runs (139 to 163 atoms): 80 to 100 s each on 16 vCPUs (AMD EPYC).", "RPBE single point on a slab in our DFT code, with a search for lower electronic states, 2 runs (139 to 163 atoms): 68 to 186 s each on 16 vCPUs (AMD EPYC, Intel Xeon).", "rev-vdW-DF2 force constants of an adsorbate by finite differences in our DFT code, 4 runs (163 atoms): 1,079 to 1,806 s each on 16 vCPUs (AMD EPYC, Intel Xeon)."]}